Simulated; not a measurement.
{"formula": "BaAg2SiSe4", "space_group": "I-42m", "property": "lattice thermal conductivity", "of": {"temperature_K": 300}, "method": {"name": "harmonic phonons by finite displacements in r²SCAN+rVV10", "program": "Our DFT code for the forces and phonopy 4.13 for the interpolation, with our own scripts for the force constants and sums", "known_error": "In our tests of r²SCAN, 11 of 136 crystals with a measured structure had an imaginary mode, and in 7 crystals whose lowest mode was at 20i to 73i cm⁻¹, VASP's lay within 9 cm⁻¹ of it."}, "notes": ["The remaining notes are on the crystal's structure and ground state.", "r²SCAN+rVV10 puts Cu's and Ag's filled d levels too high, so such a compound's gap is typically 0.6 to 1.1 eV too narrow, and can close."], "values": {"conductivity_W_per_m_K": null}, "structure": {"cell": {"a": 7.073, "c": 8.221}, "sites": [["Ag", "4d", 0, 0.5, 0.25], ["Ba", "2a", 0, 0, 0], ["Si", "2b", 0, 0, 0.5], ["Se", "8i", 0.1887, 0.1887, 0.3458]], "relaxed_in": "r²SCAN+rVV10", "starting_structure": "a calculated one from the Open Quantum Materials Database"}, "ground_state": {"method": "r²SCAN+rVV10", "program": "our DFT code", "energy_above_hull_meV_per_atom": 0, "magnetic_order": "none"}, "notes_on_the_results": {"notes": ["No conductivity was calculated, since the Boltzmann equation needs every phonon to be real.", "There are imaginary modes at 1 of the 4 wavevectors that were calculated. The lowest calculated mode is 15i cm⁻¹ at Γ. It has 100% of its kinetic energy on Ag, and moves the atoms mostly along c. Ag moves furthest. So the crystal would probably distort at 0 K, unless zero-point motion prevents it. Heat can make such a structure stable, which harmonic phonons can't show."]}, "run_times": {"this_property": ["Our DFT code, r²SCAN+rVV10 single point (8 atoms, 256 k-points): 22 s on 4 vCPUs (AMD EPYC).", "Our DFT code, r²SCAN+rVV10 single point, 34 runs: from 15 s (8 atoms, 256 k-points) to 43 s (16 atoms, 128 k-points) on 16 vCPUs (AMD EPYC), summing to 17 min.", "Our DFT code, r²SCAN DFPT permittivity and Born charges with their ground state (8 atoms, 5×5×5 k-mesh, further k-points of its own for the field's response): 22 s on 16 vCPUs (AMD EPYC).", "phonopy, phonon spectrum and thermal properties from given force constants (8 atoms): 2 s on 4 vCPUs (Intel Xeon).", "phonopy, phonon density of states from given force constants (8 atoms): 1 s on 4 vCPUs (Intel Xeon).", "Together these used 4.7 vCPU-hours."]}}